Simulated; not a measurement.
{"property": "capture of carriers at a defect's level", "host": "α-Al₂O₃", "formula": "Al2O3", "space_group": "R-3c", "defect": "Hf on a site of Al next to Zr on a site of Al", "symbol": "Hf_Al–Zr_Al", "level": "(-2/-3)", "method": "Every value is calculated by DFT, and not measured, in our plane-wave PAW DFT code. Each is under its method's name: the screened hybrid HSE06; DD-r²SCAN, which is r²SCAN with a share of 1/ε∞ = 0.322 of unscreened exact exchange; the middle-range hybrid HISS; or plain r²SCAN, whose gap is too narrow. The cell has 190 sites, on r²SCAN's lattice, with one mean-value k-point and smooth cutoffs centred on 510 eV (HSE06 and HISS) and 540 eV (DD-r²SCAN and r²SCAN). Each charge's start came from a search of many sites, shapes and spins in r²SCAN and HSE06, on an earlier build. HSE06 relaxed those starts. To find two states that a downhill path joins, one charge's structure is then given the other charge and relaxed. Each method relaxed both states at those spins, and followed each along the line through the minima, with closed shells kept unpolarised. Lower electronic states were searched for at both minima's structures, and not at the other points. The points take a looser SCF tolerance than the default, which moved a test's energy by under 0.2 meV. Where the carrier leaves its orbital on the defect, the difference of the two curves is extended as a straight line. Levels have Kumagai and Oba's correction (Phys. Rev. B 89, 195205), and count from that method's own band edges. The ions beyond the cell are added, as a second vibration that a point charge displaces, to the relaxation energies, Huang–Rhys factors, light, barriers and cross-sections. Cross-sections follow Alkauskas, Yan and Van de Walle (Phys. Rev. B 90, 075202), on each method's anharmonic curves. All take HSE06's electron–phonon coupling with the bands within 26 meV of the edge, uncorrected for the cell's charge, and a point charge's Sommerfeld factor at HSE06's harmonic mean mass. That analysis is by our own code. There is no spin–orbit coupling, dispersion term, vibrational entropy or narrowing of the gap by vibrations.", "lab_check": {"result": "This kind missed most of the marks that were set before it was compared with measurements. Only its levels passed. The figures are HSE06's, mostly for Si, Ge and GaN, and no gate oxide or silicon nitride was checked.", "levels": "Passed in HSE06 and DD-r²SCAN, and missed in the other two. 55 of 57 were found, and missed by 0.13 eV on average (10% of the gap), and by up to 0.67. DD-r²SCAN's missed by 0.13, HISS's by 0.18 and r²SCAN's by 0.28. Differences within a host missed by 0.14 eV, which is 90% of their mean size, though those over 0.2 eV had the right sign in 93% of pairs. The only three in oxides (Ga₂O₃ and ZnO) were all about 0.4 eV too shallow (34 to 71% of their depth). HSE06's gaps of GaN and AlN are 8% too narrow, and the other hybrids' 5 to 16% too wide. Oxides' gaps may be further off.", "relaxation_energies": "Missed. 20 were too large by 0.17 eV on average (53% of the measured mean), as an offset and not a factor, and the other hybrids' were larger still. In GaN about 0.07 eV of that comes from how the measured ones are defined. Changes within a host were good to 28%, and those over 0.1 eV had the right sign in 96% of pairs. Ten phonon energies were 37% too low, largely as they leave out the ions beyond the cell.", "light": "Missed. All 16 energies were too low, by 0.45 eV on average (17%; DD-r²SCAN's missed by 12% and HISS's by 11%) and by up to 1.3 in ZnO, though changes over 0.2 eV within a host all had the right sign. Ten widths in GaN were within 11% on average, but their order was unreliable.", "cross_sections": "Missed badly. 30 of 44 got a value. The 16 that release under three times their relaxation energy were off by a median factor of 10, and by up to 10⁵. The other 14 were off by a median factor of about 6,000, and by up to 10¹⁰ or more, nearly all too low, as were all 7 at attractive centres.", "barriers": "Missed. The cross-sections' own had a value for only 11, which missed by 0.02 eV on average, or as much as their size. Of the 16 classical barriers on the curves, 8 were under 0.1 eV, and the rest were 0.12 to 2.3 eV. So a high barrier or a small cross-section here doesn't show that the real capture is slow."}, "known_error": "A random sample, of 69 levels of 25 defects, was repeated in HSE06 in a cell about twice as large, at one k-point. In gaps over 2 eV the levels moved by 0.3% of the gap on average, the relaxation energies by 1.5% of their mean and the barriers by 5% of theirs. In narrower gaps those were 1.3%, 7% and 27%, the last mostly in a few cases. Cross-sections typically moved under twofold, but at worst by over 10⁵ (in Ge). By the later, fuller set of those repeats, about one in nine distances between the minima, and one in seven Huang–Rhys factors, moved by 10% or more. Searching 26 crossings in all coordinates changed their barriers by about 20% of their mean, and lowered 5 by over 0.1 eV. In a small cell, VASP's HSE06 repeated 172 sums of the two relaxation energies to 0.3% of their mean in the wider gaps, and to 0.5% in the narrower. In one more it ended in another electronic state, and was 55% higher. A barrier that rests on an extended curve is rough. Searching 61 defects again, with three times the random moves, found a lower state at 7 of their 183 stable charges (4%).", "definitions": "Q is the mass-weighted distance along the straight line from the higher charge's minimum (x = 0) to the lower's (x = 1). A charge's relaxation energy is its energy at the other's structure above its own minimum. Its phonon energy is from the cell's curvature along Q about that minimum, and its Huang–Rhys factor counts the phonons in its relaxation. A barrier on the curves is the least classical energy at which the two states meet, with the carrier at its band's edge. Tunnelling or a crossing off the line can make a real activation energy far lower, and a repulsive centre's field adds to it. Marcus's is (released − λ)²/4λ, for the mean relaxation energy λ, where the two are within twofold. A capture is inverted if it releases more than the final charge's relaxation energy. Light's energies are vertical ones, between the level and that band's edge. They're given where they lie in the gap and both charges keep the carrier on the defect, and don't show that it glows. A width is at half height, for a Gaussian. It takes one vibration along the line for all those in the cell, and so is narrower than they would give wherever soft and stiff ones both take part. A cross-section is for direct capture by many phonons alone, into one final structure, and is the coefficient over √(3kT/m), with the density-of-states mass. It leaves out capture through excited or hydrogen-like states, other vibrations, Auger capture and light, so a real one can be far larger. The carrier is taken to be in its band, though many oxides trap holes by themselves. A host's atom between the sites, with an empty site beside it, has sometimes just swung aside by about 1 Å, with its bonds whole. A small v is a vacancy.", "notes_with_values_in_HSE06_unless_they_name_another_method": ["Some of these results are doubtful; see the notes after them."], "band_gap_eV": {"HSE06": 8.11, "DD-r²SCAN": 10.15, "HISS": 9.45, "r²SCAN": 7.15}, "level_above_valence_band_eV": {"HSE06": 8.19, "DD-r²SCAN": 9.36, "HISS": 8.98, "r²SCAN": 7.45}, "distance_between_the_minima_u½Å": {"HSE06": 5.17, "DD-r²SCAN": 5.26, "HISS": 5.22, "r²SCAN": 5.19}, "longest_move_of_an_atom_Å": {"HSE06": 0.6, "DD-r²SCAN": 0.6, "HISS": 0.59, "r²SCAN": 0.61}, "part_of_each_relaxation_energy_from_ions_beyond_the_cell_eV": 0.39, "states": [{"charge": -2, "net_spin_μB": 0, "structure_in_HSE06": "One Hf lies on a 6-fold site of Al, with 6 O at 2.08 to 2.24 Å and 1 Zr at 2.51 Å. One Zr lies on a 6-fold site of Al, with 6 O at 2.13 to 2.25 Å, 1 Hf at 2.51 Å and 1 Al at 2.69 Å. Those two atoms are 2.51 Å apart.", "relaxation_energy_eV": {"HSE06": 1.88, "DD-r²SCAN": 2.01, "HISS": 1.98, "r²SCAN": 1.95}, "phonon_energy_meV": {"HSE06": 37, "DD-r²SCAN": 38, "HISS": 38, "r²SCAN": 38}, "Huang_Rhys_factor": {"HSE06": 43.0, "DD-r²SCAN": 46.0, "HISS": 45.0, "r²SCAN": 44.0}}, {"charge": -3, "net_spin_μB": 1, "structure_in_HSE06": "One Hf lies on a 6-fold site of Al, with 6 O at 2.08 to 2.19 Å and 1 Zr at 2.57 Å. One Zr lies on a 6-fold site of Al, with 6 O at 2.12 to 2.26 Å, 1 Hf at 2.57 Å and 2 Al at 2.64 to 2.75 Å. Those two atoms are 2.57 Å apart. Of the host's other atoms, these have drawn together: Al–Al from 3.85 to 2.62 Å. Of the host's other atoms, these have drawn apart: O–Al from 1.97 to 2.82 Å, Al–O from 1.97 to 2.66 Å and Al–O from 1.97 to 2.91 Å.", "relaxation_is_a_rough_one_from_an_extended_curve_in": "HSE06 and r²SCAN", "relaxation_energy_eV": {"HSE06": 1.49, "DD-r²SCAN": 1.44, "HISS": 1.42, "r²SCAN": 1.51}, "phonon_energy_meV": {"HSE06": 40, "DD-r²SCAN": 42, "HISS": 42, "r²SCAN": 40}, "Huang_Rhys_factor": {"HSE06": 31.0, "DD-r²SCAN": 29.0, "HISS": 28.0, "r²SCAN": 32.0}}], "electron_capture": {"reaction": "Hf_Al–Zr_Al(-2) + e⁻ → Hf_Al–Zr_Al(-3)", "centre": "repulsive", "energy_released_eV": {"HSE06": -0.07, "DD-r²SCAN": 0.79, "HISS": 0.46, "r²SCAN": -0.29}, "Marcus's_barrier_eV": {"HSE06": 0.46, "DD-r²SCAN": 0.13, "HISS": 0.23, "r²SCAN": 0.59}, "absorbed_light_that_frees_the_carrier_eV": {"HSE06": 1.8, "DD-r²SCAN": 2.8, "HISS": 2.44, "r²SCAN": 1.65}, "direct_multiphonon_cross_section_at_300_K_cm²": {"HSE06": "under 1e-24", "DD-r²SCAN": 3.4e-20, "HISS": 2.6e-23, "r²SCAN": "under 1e-24"}, "in_HSE06": {"coupling_eV_per_u½Å": 0.024, "coupling_taken_at": "Hf_Al–Zr_Al(-3)", "Sommerfeld_factor_at_300_K": 0.00023}}, "hole_capture": {"reaction": "Hf_Al–Zr_Al(-3) + h⁺ → Hf_Al–Zr_Al(-2)", "centre": "attractive", "energy_released_eV": {"HSE06": 8.19, "DD-r²SCAN": 9.36, "HISS": 8.98, "r²SCAN": 7.45}, "barrier_on_the_curves_eV": {"HSE06": "over 2.5", "DD-r²SCAN": "over 2.5", "HISS": "over 2.5", "r²SCAN": "over 2.5"}, "Marcus's_barrier_eV": {"HSE06": "over 2.5", "DD-r²SCAN": "over 2.5", "HISS": "over 2.5", "r²SCAN": "over 2.5"}, "emitted_light_eV": {"HSE06": 6.31, "DD-r²SCAN": 7.35, "HISS": 7.01, "r²SCAN": 5.5}, "its_width_at_0_K_eV": {"HSE06": 0.53, "DD-r²SCAN": 0.53, "HISS": 0.53, "r²SCAN": 0.53}, "doubts_on_the_cross_section": "In HSE06 the capture releases over three times its relaxation energy, where one vibration gives far too little, and other routes usually take over. An attractive centre often captures much faster through its hydrogen-like states.", "direct_multiphonon_cross_section_at_300_K_cm²": {"HSE06": "under 1e-24", "DD-r²SCAN": "under 1e-24", "HISS": "under 1e-24", "r²SCAN": "under 1e-24"}, "in_HSE06": {"coupling_eV_per_u½Å": 0.01, "coupling_taken_at": "Hf_Al–Zr_Al(-3)", "Sommerfeld_factor_at_300_K": 46.0}}, "agreement_between_methods": {"the_level_lies": {"outside the gap": "HSE06 and r²SCAN", "in the gap's upper half": "DD-r²SCAN and HISS"}, "the_lower_barrier_on_the_curves_is": {"the electron's": "HSE06, DD-r²SCAN, HISS and r²SCAN"}, "the_electron's_capture_is": {"not inverted": "HSE06, DD-r²SCAN, HISS and r²SCAN"}, "the_hole's_capture_is": {"inverted": "HSE06, DD-r²SCAN, HISS and r²SCAN"}, "range_of_λ_among_the_hybrids_as_percent_of_its_mean": 2}, "atoms_in_HSE06": {"orbital_that_takes_the_carrier": "By Löwdin's projections at x = 0.4 and one k-point, which can make like atoms differ, it has 57% on Zr1 (mostly d), 6% on Al4 (mostly p), 6% on Al3 (mostly p) and 6% on Hf1 (mostly d), and 2% on the half of the atoms that is furthest from the defect.", "bonds_and_near_distances_that_change_most_Å_from_-2_to_-3": ["Al3–O12 2.034 → 2.659", "O14–Al3 2.267 → 2.817", "O13–Al4 2.065 → 2.549", "Al4–O15 1.885 → 2.259", "O5–Al1 2.112 → 1.946", "O6–Al2 2.097 → 2.250"], "columns": "atom | place at x = 0, in Å from the defect's middle | move to x = 1, in Å | moments at x = 0 and 1, in μB | Bader charges likewise", "nearest_atoms": ["Hf1 | -0.01 -1.24 0.19 | -0.07 -0.07 -0.05 | 0.00 0.32 | 1.51 1.97", "Zr1 | 0.01 1.24 -0.19 | 0.07 -0.02 -0.05 | 0.00 0.38 | 1.60 1.39", "O1 | 1.81 -1.69 1.09 | -0.07 0.00 -0.01 | 0.00 0.01 | -1.70 -1.69", "O2 | -1.02 0.18 1.35 | 0.04 -0.03 -0.02 | 0.00 0.04 | -1.61 -1.61", "O3 | 0.75 -0.27 -1.50 | -0.21 -0.07 -0.09 | 0.00 0.03 | -1.62 -1.64", "O4 | -1.92 1.44 -1.14 | 0.02 0.00 -0.03 | 0.00 0.01 | -1.68 -1.68", "O5 | 1.50 1.74 1.29 | -0.05 -0.02 0.11 | 0.00 0.02 | -1.69 -1.72", "O6 | -1.63 -1.47 -1.23 | -0.08 -0.02 0.03 | 0.00 0.01 | -1.67 -1.65", "O7 | 1.00 2.88 -1.22 | 0.02 0.04 0.02 | 0.00 0.02 | -1.69 -1.70", "O8 | -1.14 -2.88 1.11 | 0.00 -0.01 0.01 | 0.00 0.01 | -1.68 -1.67", "O9 | 0.73 -2.78 -1.25 | -0.01 -0.03 0.03 | 0.00 0.01 | -1.68 -1.67", "O10 | -0.94 2.72 1.21 | 0.04 -0.02 -0.04 | 0.00 0.01 | -1.69 -1.68", "Al1 | -0.21 1.40 2.48 | 0.09 -0.04 0.02 | 0.00 0.01 | 2.58 2.58", "Al2 | -0.03 -1.46 -2.58 | -0.01 -0.03 -0.14 | 0.00 0.01 | 2.58 2.58", "Al3 | 2.08 0.06 1.59 | 0.03 0.04 -0.59 | 0.00 0.02 | 2.49 1.51", "O11 | 3.03 1.46 -1.15 | 0.25 0.20 -0.13 | 0.00 0.00 | -1.73 -1.77", "Al4 | 2.38 -0.04 -2.05 | -0.12 0.19 0.43 | 0.00 0.01 | 2.58 2.46", "O12 | 0.82 -0.02 3.18 | -0.05 -0.01 0.10 | 0.00 0.00 | -1.73 -1.71", "O13 | 1.61 -1.35 -3.45 | -0.05 -0.07 -0.05 | 0.00 0.00 | -1.72 -1.71", "O14 | 3.05 1.24 3.26 | 0.04 0.05 0.09 | 0.00 0.00 | -1.72 -1.71", "O15 | 3.78 -0.05 -3.32 | -0.02 0.02 0.01 | 0.00 0.00 | -1.73 -1.72"]}, "curves_in_HSE06": {"columns": "x | Q in u½Å | the cell's energy in eV above its own minimum, of Hf_Al–Zr_Al(-2) | of Hf_Al–Zr_Al(-3). Brackets mark a point that the curve leaves out, as one charge's electrons are changing their state there or before it, and a dash one that wasn't obtained.", "points": ["-0.63 | -3.26 | 2.636 | (3.580)", "-0.48 | -2.51 | 1.430 | (2.390)", "-0.34 | -1.74 | 0.627 | (1.599)", "-0.20 | -1.04 | 0.206 | (1.184)", "0.00 | 0.00 | 0.000 | (0.960)", "0.20 | 1.03 | 0.152 | 0.756", "0.40 | 2.07 | 0.498 | 0.562", "0.60 | 3.10 | 0.869 | 0.397", "0.80 | 4.13 | 1.170 | 0.161", "1.00 | 5.17 | 1.481 | 0.000", "1.21 | 6.23 | 2.078 | 0.275", "1.30 | 6.70 | 2.530 | 0.620", "1.43 | 7.37 | 3.476 | 1.434", "1.55 | 8.01 | 4.800 | 2.644"]}, "host_crystal": {"primitive_cell_Å": ["-4.7596 0.0000 0.0000", "2.3798 -4.1219 0.0000", "-2.3798 1.3740 4.3321"], "supercell_matrix": [[-2, -3, -1], [0, 2, -1], [3, 0, -1]], "nearest_image_Å": 12.7, "means_over_directions_in_r²SCAN": {"optical_permittivity": 3.1, "static_permittivity": 10.1, "mean_longitudinal_optical_phonon_meV": 108}, "masses_of_one_band_and_valley_in_HSE06": {"electron": {"density_of_states": 0.38, "harmonic_mean": 0.38}, "hole": {"density_of_states": 2.1, "harmonic_mean": 0.9}}}, "notes_on_the_results": {"notes_with_values_in_HSE06_unless_they_name_another_method": ["At the other charge's structure Hf_Al–Zr_Al(-2) has a lower electronic state than the one whose values are given: by 0.11 eV in DD-r²SCAN (net spin 0 μB), 0.06 eV in HISS (net spin 0 μB) and 0.08 eV in r²SCAN (net spin 0 μB).", "This Hf_Al–Zr_Al(-3) lies 0.21 eV above the lowest that was found at that charge, and so is metastable. The level between the two charges' lowest states is at 7.98 eV from the valence band's edge.", "In HSE06 and r²SCAN the level lies outside the gap, so one of the two charges would give up its carrier to a band.", "In DD-r²SCAN and r²SCAN an atom moves by over 0.6 Å, so one straight vibration describes the change only roughly."]}, "run_times": ["HSE06 relaxation and search for lower electronic states in our DFT code, 4 runs (190 atoms): 24 to 73 s each on one H100.", "HSE06 in our DFT code: both charges' relaxations, the points of both curves, and the searches for lower electronic states (190 atoms): 235 s on one H100.", "HSE06 relaxation of the perfect supercell, and band edges in the primitive cell, in our DFT code (190 atoms): 22 s on one H200.", "HSE06 electron–phonon couplings with the band edges in our DFT code (190 atoms): 102 s on one H100.", "DD-r²SCAN in our DFT code: both charges' relaxations, the points of both curves, and the searches for lower electronic states (190 atoms): 304 s on one H100.", "DD-r²SCAN relaxation of the perfect supercell, and band edges in the primitive cell, in our DFT code (190 atoms): 14 s on one H200.", "HISS in our DFT code: both charges' relaxations, the points of both curves, and the searches for lower electronic states (190 atoms): 325 s on one H100.", "HISS relaxation of the perfect supercell, and band edges in the primitive cell, in our DFT code (190 atoms): 28 s on one H200.", "r²SCAN in our DFT code: both charges' relaxations, the points of both curves, and the searches for lower electronic states (190 atoms): 1,076 s on 32 vCPUs (AMD EPYC 9755).", "r²SCAN relaxation of the perfect supercell, and band edges in the primitive cell, in our DFT code (190 atoms): 12 s on 32 vCPUs (AMD EPYC)."]}